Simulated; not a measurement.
{"formula": "TiPd8Cu2", "space_group": "C2/m", "property": "optical response and colour of a metal", "method": {"name": "r²SCAN", "program": "dft", "known_error": "In our tests on 21 metals, its reflectance near 633 nm missed the measured one by 4 percentage points in the median, but by 19 to 28 in copper, TiN and AuAl₂, and in an earlier test by 38 in VN."}, "notes": ["The spectrum is that of independent particles, without local fields or spin–orbit coupling. The free electrons' damping isn't calculated, but taken as 0.1 eV. The transitions between bands are smeared by 0.1 eV, and their lifetimes, which would smooth peaks and dips, are left out.", "A reflectance is a flat surface's at normal incidence, and the colour is that of its mirror reflection in daylight. They and ε are means over polarisations. The film is free-standing and has that mean ε, and the sunlight is AM1.5G. The sphere is far smaller than the wavelength, and a value for a range is a mean over photon energy.", "The lowest plasmon is taken as the first energy at which ε₁ rises through zero with an ε₂ under 2, or under 5 if that zero is sharp. The strongest peak of energy loss can lie far higher. Over 8 eV ε₁ often grazes zero, so the plasmon can be many eV wide, and another zero could have counted. Its energy hasn't been tested against measurement."], "values": {"unscreened_plasma_energy_of_free_electrons_eV": 3.35, "least_unscreened_plasma_energy_over_polarisations_eV": 3.2, "polarisation_of_plasmon_and_onset": "in the direction in which the crystal conducts best", "lowest_plasmon_eV": 8.15, "interband_onset_eV": null, "reflectance_percent": {"450 nm": 64, "550 nm": 67, "633 nm": 70, "650 nm": 71}, "permittivity_at_633_nm": {"ε1": -16, "ε2": 28}, "interband_ε2": {"0.5 eV": 75, "0.75 eV": 70, "1 eV": 63, "1.25 eV": 60, "1.5 eV": 49, "2 eV": 27, "3 eV": 14, "5 eV": 5.4}, "plasmonic_quality_−ε1/ε2_at_633_nm": 0.55, "colour_CIELAB": {"L*": 86, "a*": 2, "b*": 3, "C*": 3}, "sunlight_absorbed_by_an_opaque_piece_percent": 31, "daylight_through_a_10_nm_film_percent": 17, "width_of_hyperbolic_range_eV": 0.0, "absorption_of_a_small_sphere_in_water_um2_per_um3": {"400 to 700 nm": 12, "700 to 1350 nm": 2.7}, "mean_interband_ε2_from_800_to_2500_nm": 63}, "structure": {"cell": {"a": 13.701, "b": 3.937, "c": 6.095, "beta": 106.5}, "sites": [["Ti", "2a", 0, 0, 0], ["Pd", "4i", 0.0959, 0, 0.4535], ["Pd", "4i", 0.1805, 0, 0.9166], ["Pd", "4i", 0.3609, 0, 0.8104], ["Pd", "4i", 0.4546, 0, 0.2688], ["Cu", "4i", 0.2736, 0, 0.3629]], "relaxed_in": "r²SCAN", "starting_structure": "a calculated one from the Alexandria database"}, "ground_state": {"method": "r²SCAN", "program": "dft", "energy_above_hull_meV_per_atom": 20, "magnetic_order": "none"}, "notes_on_the_results": {"notes": ["The free electrons' plasma energy is 3.35 eV (3.6 at 50° from a, 3.2 at 34° from c and 3.2 along b). The plasmon is given for light polarised in the direction in which the crystal conducts best. That polarisation's ε₁ first rises through zero at 0.66 eV, but with an ε₂ of 74 that is too damped to count as a plasmon. The lowest zero that is sharp, or has little loss, is the plasmon at 8.15 eV.", "For light polarised in the direction in which the crystal conducts best, the ε₂ of the transitions between bands is already over 1 at 0.3 eV, the lowest energy that is looked at, so no onset is given. A clear window, in which it stays under 1 just above the plasmon, is looked for only where the plasmon lies under 5 eV.", "At 633 nm, depending on the polarisation, the reflectance runs from 66 to 73%, a contrast of 7 points.", "The absorption of a small sphere of it in water has no strong, clear peak between 0.5 and 5 eV, but rises to 97 μm² per μm³ by 5 eV. The sphere's plasmon needs ε₁ near −3.5 and a small ε₂.", "From 0.39 eV to 1.30 eV, ε₁ is negative for one polarisation and positive for another. But to count as hyperbolic it has to be larger in size than ε₂ in both, and no such range is 0.05 eV wide. Within that stretch it comes nearest at 0.50 eV, where ε is −22 + 90i at 34° from a and 22 + 91i at 18° from c."]}, "run_times": {"this_property": ["r²SCAN single point with independent-particle optics (11 atoms, 432 k-points, 192 bands, k·p interpolation between the k-points): 1.7 min on 16 vCPUs (AMD EPYC)."]}}